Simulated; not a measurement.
{"formula": "MgAgIn", "space_group": "I4mm", "property": "plasma frequency and Fermi velocity", "method": {"name": "r²SCAN", "program": "The DFT code and BoltzTraP2 26.3.1", "known_error": "In our tests on 28 metals, its plasma frequencies missed the measured ones by 13% in the median and were mostly too high, most of all in the magnets Fe and FeSn, at 1.7 and 2.6 times the measured."}, "notes": ["BoltzTraP2 interpolated the bands from 1881 irreducible k-points. The sums over the Fermi surface are at 300 K, without spin–orbit coupling. The plasma frequency is Drude's, unscreened. All electrons are taken to have one mean free path λ, which isn't calculated. Correlations that make electrons heavier are left out."], "values": {"plasma_frequency_eV": 7.02, "rms_fermi_velocity_1e5_m_per_s": 12.5, "resistivity_times_mean_free_path_1e-16_ohm_m2": 13.4, "lowest_plasma_frequency_eV": 3.42, "highest_plasma_frequency_eV": 8.25, "resistivity_times_mean_free_path_along_best_axis_1e-16_ohm_m2": 9.91, "resistivity_times_mean_free_path_along_worst_axis_1e-16_ohm_m2": 44.0}, "structure": {"cell": {"a": 3.691, "c": 8.909}, "sites": [["Mg", "2a", 0, 0, 0], ["Ag", "2a", 0, 0, 0.3412], ["In", "2a", 0, 0, 0.6743]], "relaxed_in": "r²SCAN", "starting_structure": "a calculated one from the Alexandria database"}, "ground_state": {"method": "r²SCAN", "program": "dft", "energy_above_hull_meV_per_atom": 44, "magnetic_order": "none"}, "notes_on_the_results": {"notes": ["The plasma frequency is 8.25 eV in the ab plane and 3.42 along c, with a root mean square of 7.02. On their own k-mesh, these sums have 0.25 states per eV and atom at the Fermi level.", "The resistivity times λ is 9.91 × 10⁻¹⁶ Ω m² in the ab plane and 44.0 along c, with a harmonic mean of 13.4.", "The remaining notes are on the crystal's structure and ground state.", "The crystal lies 44 meV per atom above another structure of this formula, one from Alexandria in space group P-62m."]}, "run_times": {"this_property": ["r²SCAN single point with band energies, 6 runs (3 atoms, 864 k-points): from 11 s (bands at 117 k-points) to 26 s (bands at 320 k-points) on 4 vCPUs (Intel Xeon), summing to 2.0 min.", "r²SCAN single point with band energies (3 atoms, 864 k-points, bands at 1,881 k-points): 37 s on 16 vCPUs (Intel Xeon).", "BoltzTraP2, band interpolation and Boltzmann transport, 4 runs (3 atoms, 5 bands): from 6 s (330 irreducible k-points) to 22 s (1,881 irreducible k-points) on 4 vCPUs (Intel Xeon), summing to 47 s.", "Together these used 21 vCPU-minutes."]}}